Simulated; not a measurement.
{"formula": "Ba2InAlSe5", "space_group": "Cmc2_1", "property": "spin–orbit splittings at the band edges", "method": {"name": "r²SCAN with spin–orbit coupling", "program": "dft", "known_error": "In our tests on 11 semiconductors with no atom heavier than tellurium, r²SCAN's split-off energies were typically 5% under the measured ones (in Carrier and Wei, arXiv:cond-mat/0403409), while its gaps are usually too narrow, and its spin splittings have had only one test against measurement (Sakano et al., arXiv:1205.3005)."}, "notes": ["The bands, and so the gap, were made self-consistent with spin–orbit coupling, with no atom moved.", "The remaining notes are on the crystal's structure and ground state.", "The gap in r²SCAN+rVV10 is typically 20 to 30% too narrow, by our tests."], "caution": "Some of these results are doubtful; see the notes after them.", "values": {"r²SCAN_gap_without_the_coupling_eV": 1.62, "r²SCAN_gap_with_the_coupling_eV": 1.53, "valence_top_at": "Γ", "conduction_bottom_at": "Γ", "valence_spin_splitting_meV": 0, "valence_spin_splitting_coefficient_α_eV_Å": 0.16, "conduction_spin_splitting_meV": 0, "conduction_spin_splitting_coefficient_α_eV_Å": 0.08}, "structure": {"cell": {"a": 4.104, "b": 19.364, "c": 12.904}, "sites": [["Ba", "4a", 0, 0.1153, 0], ["Ba", "4a", 0, 0.1228, 0.3786], ["In", "4a", 0, 0.2214, 0.659], ["Al", "4a", 0, 0.436, 0.2401], ["Se", "4a", 0, 0.0472, 0.638], ["Se", "4a", 0, 0.2855, 0.0193], ["Se", "4a", 0, 0.3163, 0.2999], ["Se", "4a", 0, 0.3543, 0.6879], ["Se", "4a", 0, 0.4957, 0.3986]], "relaxed_in": "r²SCAN+rVV10", "starting_structure": "a calculated one from the Alexandria database"}, "ground_state": {"method": "r²SCAN+rVV10", "program": "dft", "energy_above_hull_meV_per_atom": 35, "magnetic_order": "none"}, "notes_on_the_results": {"notes": ["Without the coupling, the valence edge at Γ has three levels within 140 meV. With it, the second pair of levels there lies 70 meV lower than the first, and the third 305 meV lower. The closest fit to one threefold level has a split-off energy of 252 meV. That doesn't count as a value, since without the coupling another level lies only 112 meV beyond them, and may be among those pairs.", "Without the coupling, the conduction edge isn't a threefold level that lies clear of the other bands, so it gets no split-off energy.", "Spins at the valence edge: the band's two branches lie within 1 meV of each other. Near Γ they part by 2αk, with a linear coefficient α of 0.16 eV Å along [1 0 0] and next to nothing across it. The spins keep mostly to one axis, along [0 1 0]. Their component along it makes up 98% of their squared length, with each direction of k weighted by its splitting squared. But the spin–orbit field that splits the branches keeps less to one axis than the spins do, since they follow it more fully along some axes than along others. The field's share, which is the largest α² over the sum of α² along α's three principal axes, is 94%, and counts as the overall share. Rashba's pattern makes up 65% of the spins' squared length, with the same weights.", "Spins at the conduction edge: the band's two branches lie within 1 meV of each other. Near Γ they part by 2αk, with a linear coefficient α of 0.08 eV Å along [1 0 0] and next to nothing across it. The spins keep mostly to one axis, along [0 1 0]. Their component along it makes up 93% of their squared length, with each direction of k weighted by its splitting squared. Rashba's pattern makes up 75% of the spins' squared length, with the same weights."]}, "run_times": {"this_property": ["r²SCAN single point, 2 runs (18 atoms): 20 s (20 k-points) and 46 s (80 k-points) on 4 vCPUs (AMD EPYC).", "r²SCAN single point with band energies (18 atoms, 20 k-points, bands at 48 k-points): 20 s on 16 vCPUs (AMD EPYC).", "r²SCAN single point with band energies (18 atoms, 20 k-points, bands at 4 k-points): 21 s on 4 vCPUs (AMD EPYC).", "r²SCAN+SOC single point with band energies (18 atoms, 20 k-points, with a search for the band edges over many further k-points): 2.5 min on 16 vCPUs (AMD EPYC).", "Together these used 51 vCPU-minutes."]}}